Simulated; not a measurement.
{"formula": "NaZnSiO3(OH)", "space_group": "P2_12_12_1", "property": "band gap", "method": {"name": "HSE06, without phonons or spin–orbit coupling, but for the values that name the coupling", "program": "dft"}, "values": {"band_gap_eV": 5.38, "gap_type": "direct", "valence_top_at": "Γ", "conduction_bottom_at": "Γ", "least_direct_gap_eV": 5.38, "band_gap_with_spin_orbit_eV": 5.38}, "structure": {"cell": {"a": 5.143, "b": 7.648, "c": 9.359}, "sites": [["Na", "4a", 0.0263, 0.2085, 0.3342], ["Zn", "4a", 0.0224, 0.1102, 0.9897], ["H", "4a", 0.0252, 0.2815, 0.6232], ["Si", "4a", 0.0111, 0.4853, 0.8386], ["O", "4a", 0.0815, 0.9625, 0.8263], ["O", "4a", 0.107, 0.1683, 0.5912], ["O", "4a", 0.1321, 0.832, 0.5691], ["O", "4a", 0.1752, 0.5187, 0.3501]], "relaxed_in": "r²SCAN", "starting_structure": "a calculated one from the Materials Project"}, "ground_state": {"method": "r²SCAN", "program": "dft", "energy_above_hull_meV_per_atom": 0, "band_gap_eV": 4.1, "magnetic_order": "none"}, "notes_on_the_results": {"notes": ["Spin–orbit coupling doesn't change the gap in r²SCAN on this structure, and so is taken not to change HSE06's."], "on_the_method": {"known_error": "In our tests on crystals other than halides to which it gave 4 to 6 eV, HSE06 missed 14 measured band gaps by 0.4 eV on average, nearly always too narrow, and 28 edges of absorption by as much, either way."}}, "run_times": {"this_property": ["HSE06 single point with band energies (32 atoms, 18 k-points, bands at 6 k-points): 43 s on 16 vCPUs (AMD EPYC).", "r²SCAN+SOC single point with band energies (32 atoms, 45 k-points, with a search for the band edges over many further k-points): 99 s on 16 vCPUs (AMD EPYC).", "Together these used 38 vCPU-minutes.", "Of these, the runs added for a study of the band edges with spin–orbit coupling (methods run: r²SCAN+SOC) used 26 vCPU-minutes.", "A calculation may also rest on runs that weren't added for it."]}}